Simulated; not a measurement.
{"guest": "N", "face": "Rh(110)", "about": "N on the face and between the atoms under it. That bears on whether it gathers at the face of a growing film of Rh, or is buried in it.", "coverage": "1 N atom in the cell, or 1.6 on each nm²", "method": "Plane-wave PAW DFT in VASP 6.6.1, with its usual datasets at 450 eV. rev-vdW-DF2 made the structures, from the proposals of the learned potential PET-MAD. RPBE, BEEF-vdW and r²SCAN+rVV10 are single points on those, with all lengths scaled to each one's own lattice. The face is an ideal one, in a small cell with no other defect, and energies are electronic unless they say otherwise. The slab is Rh48, 9.3 Å thick with its lowest 12 atoms held, in a cell of 0.61 nm² by 22.9 Å. Its k-mesh is 3×3 for structures and 4×4 shifted for energies, which are extrapolated from a Gaussian smearing of 0.2 eV, and have a dipole correction. The slab's runs have no spin, and each state was tested for a magnet from one start in rev-vdW-DF2. Against rev-vdW-DF2's, lengths are +1.2% in RPBE, +1.2% in BEEF-vdW, -0.3% in r²SCAN+rVV10. A depth is measured from the surface that a ball of radius 4 Å traces as it rolls over the film's nuclei. An atom is on the face where that is negative, shallow down to 2.15 Å, and deep from there to 4.3 Å.", "search": "PET-MAD relaxed 130 starts of the atom, on the face and under it, and found 13 minima that leave the other atoms on their sites. DFT relaxed the lowest few of each zone, and also started in up to three shallow holes where PET-MAD has no minimum. A zone's state is the lowest that ended there. Any structure in which whole planes of the film had slid was set aside, even if lower, since these values are for the unfaulted film. PET-MAD then tried 29 bands between near minima, and 48 pushes of the atom. A top is the highest saddle that DFT converged on the lowest route that was found between two states, and was followed down on both sides. A route may begin at any site on the face whose depth is less than −0.8 Å, since moves along the face are taken to be easier. A lower state or route may exist, and a hop this near the face needn't have the bulk's barrier. Last, as a test, each buried state with a film atom over 0.6 Å off its clean site was shaken at random, by about 0.08 Å an atom, and relaxed again. One such shake can miss an unstable state.", "known_errors": ["Our check against measurements, mostly quoted ones, had only lone atoms in pure metals, with no halogen and only two on a lattice site. It added the interstitials' zero-point energies. For the deepest H's energy against the enthalpy of solution in the bulk, in 14 cases (H), rev-vdW-DF2 was off by a mean 0.11 eV (24% of their mean size), and by 21% in the changes between them, which met our mark. The first figure is 42% in RPBE, 52% in BEEF-vdW and 23% in r²SCAN+rVV10. For the face's state against the deepest, beside the enthalpy of segregation, in 15 cases (C, S, Si and H), rev-vdW-DF2 was off by a mean 0.29 eV (23% of their mean size), and by 56% in the changes between them, which missed our mark. The first figure is 25% in RPBE, 25% in BEEF-vdW and 30% in r²SCAN+rVV10. Those on a lattice site were off by 0.70 eV (50%) and 0.75 eV (79%), against measurements that we had marked beforehand as weak.", "For the barriers against measured ones, most of which are of diffusion in the bulk and were set beside the inner hop's, in 15 cases (C, H, N and O), rev-vdW-DF2 was off by a mean 0.24 eV (18% of their mean size), and by 34% in the changes between them, which missed our mark. The first figure is 17% in RPBE, 19% in BEEF-vdW and 19% in r²SCAN+rVV10.", "In random samples, the differences between a case's states and tops moved by a mean 0.01 eV (1% of their mean size) and at most 0.10 eV, in 174 cases, with two more k-points each way in rev-vdW-DF2. Lone atoms' formation energies then moved by a mean 0.01 eV (1% of their mean size) and at most 0.14 eV, in 171 cases. The Bader charges' grid wasn't tested.", "Our DFT code, a second code with its own datasets, differed on the energies between states and tops by a mean 0.02 eV (1% of their mean size) and at most 0.14 eV, in 122 cases, and in r²SCAN+rVV10 by a mean 0.02 eV (1% of their mean size) and at most 0.15 eV, in 122 cases. It didn't repeat the formation energies.", "On lattice sites, a larger slab moved those differences in rev-vdW-DF2 by a mean 0.11 eV (13% of their mean size) and at most 0.53 eV, in 18 cases, and the formation energies by a mean 0.09 eV (5% of their mean size) and at most 0.59 eV, in 20 cases.", "Between the atoms, a larger slab moved those differences in rev-vdW-DF2 by a mean 0.08 eV (4% of their mean size) and at most 0.37 eV, in 9 cases, and the formation energies by a mean 0.05 eV (4% of their mean size) and at most 0.20 eV, in 9 cases.", "With three times the starts, on the same potential, 1 of 119 states and 1 of 15 tops were new or over 0.05 eV lower."], "states": {"on the face": {"formation_energy_eV": {"from": "NH3 less 3/2 H2, in the gas", "rev-vdW-DF2": 0.58, "RPBE": 0.87, "BEEF-vdW": 0.76, "r²SCAN+rVV10": 0.68, "range": "0.29 eV, 40% of their mean size", "signs": "agree"}, "in_rev-vdW-DF2": {"depth_Å": -1.39, "height_over_the_clean_face's_outermost_atoms_Å": 1.23, "nearest_neighbours_Å": {"Rh": [1.8, 1.8]}, "bader_charge_e": -0.59, "largest_move_of_a_film_atom_Å": 0.09, "strain_energy_of_the_film_without_its_guests_on_the_structures_mesh_eV": 0.12, "wavenumbers_cm-1": "174 562 634", "it_and_its_neighbours_Å": "N 0.00 0.00 1.23; Rh 0.46 -1.31 0.08; Rh -0.46 1.31 0.08"}}, "shallow": {"formation_energy_eV": {"from": "NH3 less 3/2 H2, in the gas", "rev-vdW-DF2": 1.45, "RPBE": 1.86, "BEEF-vdW": 1.6, "r²SCAN+rVV10": 1.55, "range": "0.41 eV, 25% of their mean size", "signs": "agree"}, "energy_over_that_on_the_face_eV": {"rev-vdW-DF2": 0.88, "RPBE": 0.99, "BEEF-vdW": 0.84, "r²SCAN+rVV10": 0.87, "range": "0.15 eV, 17% of their mean size", "signs": "agree"}, "in_rev-vdW-DF2": {"depth_Å": 0.33, "height_over_the_clean_face's_outermost_atoms_Å": -0.64, "nearest_neighbours_Å": {"Rh": [1.83, 1.91, 1.92, 2.03]}, "bader_charge_e": -0.71, "largest_move_of_a_film_atom_Å": 0.89, "strain_energy_of_the_film_without_its_guests_on_the_structures_mesh_eV": 1.32, "wavenumbers_cm-1": "339 538 753", "it_and_its_neighbours_Å": "N 0.00 0.00 -0.64; Rh -1.29 -0.46 0.57; Rh 0.68 1.73 -1.12; Rh 1.61 -0.91 -1.12; Rh -0.66 -0.23 -2.55"}}, "deep": {"formation_energy_eV": {"from": "NH3 less 3/2 H2, in the gas", "rev-vdW-DF2": 2.53, "RPBE": 2.91, "BEEF-vdW": 2.67, "r²SCAN+rVV10": 2.72, "range": "0.38 eV, 14% of their mean size", "signs": "agree"}, "energy_over_that_on_the_face_eV": {"rev-vdW-DF2": 1.95, "RPBE": 2.04, "BEEF-vdW": 1.91, "r²SCAN+rVV10": 2.04, "range": "0.13 eV, 7% of their mean size", "signs": "agree"}, "in_rev-vdW-DF2": {"depth_Å": 3.5, "height_over_the_clean_face's_outermost_atoms_Å": -3.87, "nearest_neighbours_Å": {"Rh": [1.99, 1.99, 2.0, 2.0, 2.0, 2.0]}, "bader_charge_e": -0.83, "largest_move_of_a_film_atom_Å": 0.15, "strain_energy_of_the_film_without_its_guests_on_the_structures_mesh_eV": 0.7, "wavenumbers_cm-1": "473 496 499", "it_and_its_neighbours_Å": "N 0.00 0.00 -3.87; Rh -1.88 -0.66 -3.89; Rh 1.88 0.66 -3.89; Rh -0.47 1.33 -5.29; Rh 0.47 -1.33 -5.29; Rh -0.47 1.33 -2.45; Rh 0.47 -1.33 -2.45"}}}, "barriers": {"rates": "By transition-state theory for one atom, at kT/h over the highest in free energy of the top and the two states, with no tunnelling or count of equivalent paths. Only that atom vibrates, harmonically and as in rev-vdW-DF2, with modes under 50 cm⁻¹ raised to that. At a top it has the two modes across its own motion.", "°C": [200, 300, 400], "from the face to the shallow state": {"route": "PET-MAD's route has 2 saddles, of which DFT tried the highest 2.", "inward": {"barrier_eV": {"rev-vdW-DF2": 0.93, "RPBE": 1.02, "BEEF-vdW": 0.89, "r²SCAN+rVV10": 0.93, "range": "0.13 eV, 14% of their mean size"}, "rev-vdW-DF2_zero_point_change_to_the_top_eV": 0.0, "rev-vdW-DF2_prefactor_at_300_°C_per_s": "4.0e+12", "log10_rate_constant_per_s": {"rev-vdW-DF2": [2.8, 4.5, 5.7], "RPBE": [1.8, 3.7, 5.0], "BEEF-vdW": [3.1, 4.8, 5.9], "r²SCAN+rVV10": [2.7, 4.5, 5.7], "range": [1.3, 1.1, 0.9]}}, "outward": {"no_single_barrier_or_rate": "On PET-MAD the route passes a minimum 0.8 eV under this state, at a depth of -0.6 Å, from which it has to climb 0.6 eV. If it is that deep, it would hold the atom, and the top's height wouldn't give the time that this way takes.", "top_over_this_state_eV": {"rev-vdW-DF2": 0.05, "RPBE": 0.03, "BEEF-vdW": 0.05, "r²SCAN+rVV10": 0.06, "range": "0.03 eV, of values near zero"}}, "top_in_rev-vdW-DF2": {"depth_Å": 0.04, "height_over_the_clean_face's_outermost_atoms_Å": -0.37, "nearest_neighbours_Å": {"Rh": [1.82, 1.9, 1.9]}, "bader_charge_e": -0.7, "largest_move_of_a_film_atom_Å": 0.91, "strain_energy_of_the_film_without_its_guests_on_the_structures_mesh_eV": 1.3, "wavenumbers_cm-1": "533 768", "it_and_its_neighbours_Å": "N 0.00 0.00 -0.37; Rh -1.47 -0.53 0.56; Rh 0.53 1.66 -1.12; Rh 1.45 -0.96 -1.12"}, "minima_on_its_two_sides_in_rev-vdW-DF2": {"outer": {"is": "on the face", "depth_Å": -0.6, "eV_against_the_top_on_the_structures_mesh": -0.91}, "inner": {"is": "shallow", "depth_Å": 0.35, "eV_against_the_top_on_the_structures_mesh": -0.06}}}, "from the shallow state to the deep state": {"route": "PET-MAD's route has 3 saddles, of which DFT tried the highest 3. DFT tried the tops of 2 routes.", "inward": {"barrier_eV": {"rev-vdW-DF2": 2.26, "RPBE": 2.14, "BEEF-vdW": 2.16, "r²SCAN+rVV10": 2.34, "range": "0.20 eV, 9% of their mean size"}, "rev-vdW-DF2_zero_point_change_to_the_top_eV": -0.02, "rev-vdW-DF2_prefactor_at_300_°C_per_s": "6.5e+12", "log10_rate_constant_per_s": {"rev-vdW-DF2": [-11.2, -7.0, -4.0], "RPBE": [-9.9, -5.9, -3.1], "BEEF-vdW": [-10.1, -6.1, -3.3], "r²SCAN+rVV10": [-12.0, -7.7, -4.6], "range": [2.1, 1.8, 1.5]}}, "outward": {"barrier_eV": {"rev-vdW-DF2": 1.19, "RPBE": 1.09, "BEEF-vdW": 1.1, "r²SCAN+rVV10": 1.18, "range": "0.10 eV, 9% of their mean size"}, "rev-vdW-DF2_zero_point_change_to_the_top_eV": -0.01, "rev-vdW-DF2_prefactor_at_300_°C_per_s": "6.4e+12", "log10_rate_constant_per_s": {"rev-vdW-DF2": [0.2, 2.4, 3.9], "RPBE": [1.3, 3.3, 4.7], "BEEF-vdW": [1.1, 3.2, 4.6], "r²SCAN+rVV10": [0.3, 2.5, 4.0], "range": [1.1, 0.9, 0.8]}}, "top_in_rev-vdW-DF2": {"depth_Å": 2.76, "height_over_the_clean_face's_outermost_atoms_Å": -3.15, "nearest_neighbours_Å": {"Rh": [1.83, 1.86, 1.88]}, "bader_charge_e": -0.75, "largest_move_of_a_film_atom_Å": 0.57, "strain_energy_of_the_film_without_its_guests_on_the_structures_mesh_eV": 1.58, "wavenumbers_cm-1": "593 776", "it_and_its_neighbours_Å": "N 0.00 0.00 -3.15; Rh 1.50 0.65 -2.32; Rh -0.32 -1.61 -4.02; Rh -1.28 1.15 -3.92"}, "minima_on_its_two_sides_in_rev-vdW-DF2": {"outer": {"is": "shallow", "depth_Å": 1.91, "eV_against_the_top_on_the_structures_mesh": -1.37}, "inner": {"is": "deep", "depth_Å": 3.45, "eV_against_the_top_on_the_structures_mesh": -1.03}}}}, "doubts": ["Some of these results are doubtful; see the notes after them."], "notes_on_the_results": {"doubts": ["The top before the deep state may be a magnet, as its test with spin gave no usable energy."]}, "run_times": ["rev-vdW-DF2 single points on a crystal at several volumes in VASP (1 atoms): 361 s on 16 vCPUs (AMD EPYC).", "RPBE single points on a crystal at several volumes in VASP (1 atoms): 28 s on 16 vCPUs (Intel Xeon).", "BEEF-vdW single points on a crystal at several volumes in VASP (1 atoms): 242 s on 16 vCPUs (Intel Xeon).", "r²SCAN+rVV10 single points on a crystal at several volumes in VASP (1 atoms): 82 s on 16 vCPUs (AMD EPYC).", "a search with the learned potential PET-MAD, 6 runs (48 to 49 atoms): 15 to 1,139 s each on 16 vCPUs (AMD EPYC).", "rev-vdW-DF2 relaxation of a slab in VASP, with the learned potential PET-MAD choosing the steps, 13 runs (48 to 49 atoms): 611 to 3,798 s each on 16 vCPUs (AMD EPYC, Intel Xeon).", "rev-vdW-DF2 single point on a slab in VASP, with Bader's charges by critic2, 6 runs (48 to 49 atoms): 513 to 1,186 s each on 16 vCPUs (AMD EPYC).", "RPBE, BEEF-vdW and r²SCAN+rVV10 single points on a slab in VASP, 6 runs (48 to 49 atoms): 1,868 to 4,673 s each on 16 vCPUs (AMD EPYC).", "rev-vdW-DF2 test for spin in VASP (48 atoms): 7,636 s on 16 vCPUs (Intel Xeon).", "rev-vdW-DF2 test for spin, force constants of a guest, and single point without it in VASP, 5 runs (49 atoms): 3,729 to 9,427 s each on 16 vCPUs (AMD EPYC, Intel Xeon).", "rev-vdW-DF2 search for a saddle in VASP, with the learned potential PET-MAD choosing the steps, 6 runs (49 atoms): 1,284 to 2,481 s each on 16 vCPUs (AMD EPYC).", "rev-vdW-DF2 relaxations from a saddle's two sides in VASP, with the learned potential PET-MAD choosing the steps, 2 runs (49 atoms): 3,604 to 6,480 s each on 16 vCPUs (AMD EPYC).", "rev-vdW-DF2 relaxation of a molecule, and its single points in four functionals, in VASP, 2 runs (2 to 4 atoms): 132 to 197 s each on 16 vCPUs (AMD EPYC, Intel Xeon)."]}